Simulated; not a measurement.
{"formula": "Cr2TeO6", "space_group": "P4_2/mnm", "property": "refractive index and optical absorption", "method": {"name": "r²SCAN+U by independent particles, moved to HSE06's gap, without excitons, local fields, phonons or spin–orbit coupling", "program": "dft", "known_error": "We have no test on magnets, and in our tests on 54 other crystals with direct gaps over 1.2 eV, it missed the refractive index measured below the gap by 3% on average."}, "notes": ["In a magnet one shift for all transitions is crude, and those within an ion's own shell, which colour many such crystals, are missing. If p, d or f levels of Te form a band edge, spin–orbit coupling mixes them, which can brighten a weak or forbidden transition, though not one that parity forbids, and can shrink the spread between polarisations.", "The onsets share the error of HSE06's gap. In our tests on 44 magnetic insulators of 3d metals, HSE06 missed the measured gap, mostly an edge of absorption, by 0.7 eV on average, and was usually too wide.", "The remaining notes are on the crystal's structure and ground state.", "In our tests on oxides, the gap in r²SCAN with a U missed measured ones by 0.5 eV on average, and was about as often too wide as too narrow.", "r²SCAN+U can choose the wrong magnetic order, or give one to a crystal that really has none."], "structure": {"cell": {"a": 4.561, "c": 9.028}, "sites": [["Cr", "4e", 0, 0, 0.335], ["Te", "2a", 0, 0, 0], ["O", "4f", 0.3001, 0.3001, 0], ["O", "8j", 0.3075, 0.3075, 0.3366]], "relaxed_in": "r²SCAN+U (U = 1 eV on Cr)", "starting_structure": "a measured one from the Crystallography Open Database"}, "values": {"refractive_index_at_long_wavelengths": 2.11, "electronic_permittivity": 4.44, "refractive_index_at_589_nm": 2.16, "refractive_index_at_589_nm_by_polarisation": {"across c": 2.1, "along c": 2.27}, "birefringence_at_long_wavelengths": 0.153, "birefringence_at_589_nm": 0.164, "abbe_number": 30, "onset_of_direct_absorption_at_1_per_μm_eV": 4.16, "onset_above_band_gap_eV": 0.67, "onset_of_direct_absorption_at_10_per_μm_eV": 4.72, "direct_absorption_at_589_nm_per_μm": 0, "efficiency_of_an_ideal_solar_cell_0.5_μm_thick_by_direct_absorption_percent": 0.2}, "ground_state": {"method": "r²SCAN+U", "program": "dft", "energy_above_hull_meV_per_atom": 0, "magnetic_order": "antiferromagnetic"}, "notes_on_the_results": {"notes": ["Every transition is moved up by 1.34 eV, which makes the least direct gap 3.49 eV, as in HSE06. That is also its band gap.", "The transition across r²SCAN+U's least direct gap, at A, is forbidden or nearly so: its Kane energy 2|p|²/m is under 0.01 eV. No transition at that point up to 3.0 eV higher has a mean Kane energy of 1 eV.", "Direct absorption that is under 1 per μm, but can still matter in a thick piece, begins at the least direct gap of 3.49 eV.", "Some polarisation reaches 1 per μm at 4.12 eV, and at 4.33 eV all of them do, a spread of 0.21 eV. By axis, it is first reached at 4.12 eV across c and 4.33 eV along c.", "Up to 10 eV, the mean ε₂, smoothed, has peaks of 2.2 at 5.3 eV, 3.9 at 6.2 eV and 7.5 at 7.6 eV."]}, "run_times": {"this_property": ["HSE06 single point with band energies (18 atoms, 75 k-points, bands at 3 k-points, spin-polarised): 1.9 min on 16 vCPUs (AMD EPYC).", "r²SCAN+U single point with independent-particle optics, 2 runs (18 atoms, 192 k-points, spin-polarised): 58 s (1 k-point for the optics, 45 empty bands) and 20 min (66 empty bands) on 4 vCPUs (AMD EPYC).", "Together these used 1.9 vCPU-hours."]}}